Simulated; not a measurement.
{"formula": "FeRhIr3B3", "space_group": "Pmmm", "property": "electric field gradients and quadrupole couplings", "method": {"name": "r²SCAN", "program": "dft", "known_error": "In our tests on 74 crystals, none a known magnet or with a U, 83 quadrupole couplings lay typically 10% from the measured ones, but small ones can be far off, and in four salts with nearly degenerate d orbitals Fe's Mössbauer splittings were mostly 1.6 to 3 times too large."}, "notes": ["Spin–orbit coupling is left out, which can move the gradients at and beside Ir. In our tests it moved some heavy elements' by next to nothing, and Bi's in Bi₂Se₃ by over half.", "The gradients are those of the magnetic state, whose order, uneven filling of the orbitals or slight distortion can give a site a gradient or an asymmetry that the structure's symmetry forbids. An NQR line leaves out the hyperfine field of that order, which would split it.", "The remaining notes are on the crystal's structure and ground state.", "r²SCAN puts the magnetic metals Cr, Fe and Co too low in energy beside many of their compounds, so one that has been made can seem unstable, most of all where that element is among its competing phases.", "r²SCAN can give a metal moments that are too large, or that the real one lacks, and can choose the wrong order."], "caution": "Some of these results are doubtful; see the notes after them.", "values": {"sites": null}, "structure": {"cell": {"a": 2.781, "b": 2.823, "c": 23.086}, "sites": [["Fe", "1a", 0, 0, 0], ["Fe", "1d", 0.5, 0, 0.5], ["Rh", "2r", 0, 0.5, 0.4199], ["Ir", "2q", 0, 0, 0.3102], ["Ir", "2s", 0.5, 0, 0.1981], ["Ir", "2t", 0.5, 0.5, 0.0841], ["B", "2q", 0, 0, 0.1227], ["B", "2r", 0, 0.5, 0.242], ["B", "2s", 0.5, 0, 0.3792]], "relaxed_in": "r²SCAN", "starting_structure": "a calculated one, made by putting other elements into a structure from the Materials Project or the Crystallography Open Database and relaxing it with the learned potential PET-OMat"}, "ground_state": {"method": "r²SCAN", "program": "dft", "energy_above_hull_meV_per_atom": 20, "magnetic_order": "antiferromagnetic", "kind_of_order_is_decided_in_this_method": false}, "notes_on_the_results": {"notes": ["The gradients are for atoms at rest. Vzz is the tensor's principal value of largest size, in 10²¹ V/m², and η its asymmetry. C_Q is the size of eQVzz/h, for ¹⁹¹Ir, which has spin 3/2 and Q = +816 mb (Stone, IAEA, INDC(NDS)-0833, 2021). A site's number counts its element's sites in the structure's order. None is given as a value, since a gradient at Ir didn't settle.", "At Ir1, Vzz = +3.16 to +3.27 along c and η = 0.17 to 0.22, so ¹⁹¹Ir has C_Q = 62.3 to 64.6 MHz and its NQR line at 31.4 to 32.5 MHz. A coarser mesh of k-points changes it by 19%.", "The gradient at Ir2 didn't settle, since its Vzz of about −0.67 changes by 0.62 on a coarser mesh of k-points.", "At Ir3, Vzz = +10.0 along c and η = 0.82 to 0.85, so ¹⁹¹Ir has C_Q = 198 MHz and its NQR line at 110 MHz. A coarser mesh of k-points changes it by 7%.", "By Löwdin's projections, Ir1's d orbitals hold 7.84 electrons, and dxy + dx²−y² − (dxz + dyz)/2 − dz² is +0.17, with z along the axis of Vzz; Ir3's d orbitals hold 7.91 electrons, and dxy + dx²−y² − (dxz + dyz)/2 − dz² is −0.31, with z along the axis of Vzz. These counts move charge from anions to cations, so they compare only between sites with like neighbours, and to about 0.03 electron. A positive imbalance makes Vzz more positive, but uneven p orbitals, which aren't counted, often outweigh it.", "Vzz at other sites: Fe1 +5.34, Fe2 +3.52, Rh +2.30, B1 +0.31, B2 +0.94, B3 +0.78.", "At another element's site that isn't called unsure, a coarser mesh of k-points may change the gradient by up to a quarter, or by 0.04 × 10²¹ V/m² where it is small.", "The remaining notes are on the crystal's structure and ground state.", "The magnetic order is undecided, since the lowest states are too close to rank with confidence."]}, "run_times": {"this_property": ["r²SCAN single point with electric field gradients, 2 runs (32 atoms, spin-polarised, 800 eV cutoff): 18 min (192 k-points) and 58 min (300 k-points) on 16 vCPUs (AMD EPYC).", "r²SCAN single point (32 atoms, 270 k-points, spin-polarised): 6.4 min on 16 vCPUs (AMD EPYC).", "Together these used 22 vCPU-hours."]}}